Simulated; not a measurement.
{"material": "Hf0.5Zr0.5O2 with Eu on 6.25% of the cation sites and compensating vacancies on 1.56% of the O sites, stress-free", "wanted": "its permittivity, stiffness and piezoelectric constants", "series": ["Hf0.5Zr0.5O2 with 2 X on cation sites and 1 anion vacancy, in a cell of 32 formula units, stress-free: the element X changes", "Fluorite oxides with 2 Eu on cation sites and 1 anion vacancy, in a cell of 32 formula units, stress-free: the host changes", "Hf0.5Zr0.5O2 with 2n Eu on cation sites and n anion vacancies, in a cell of 32 formula units, stress-free: the number n changes"], "method": "Plane-wave PAW DFT in our DFT code, at 0 K, in a neutral periodic cell of 32 formula units, Hf15Zr15Eu2O63, with a smooth cutoff centred at 570 eV (510 in HSE06). Structures were searched with the learned potential PET-MAD, and relaxed on the forces of r²SCAN+rVV10. The cations are in one fixed quasi-random arrangement. Vacancies and guest anions are on the lowest sites that a search of each stress-free phase found. The search for the tetragonal phase leans against forms in which Hf and Zr lose their eighth bond, so such a form can lie lower. The cell's edges are relaxed and its angles held, but for the monoclinic one. The 4f shell of Eu is held in the core. Values in r²SCAN, PBEsol, LDA and HSE06 are each relaxed again in that functional, on its own lattice. Gaps are between the last filled and the first empty level on four k-points that include Γ, after a search for lower electronic states. Optical permittivities and Born charges are by perturbation theory, on k-points that our DFT code refines. The ions' harmonic response, the stiffness and the Berry phases are by finite differences on the k-point (¼, ¼, ¼), and in HSE06 on those four points.", "definitions": "Permittivities are relative and at fixed strain, stiffnesses are at fixed field, and piezoelectric constants are the proper ones. All are those of one domain, with no part from moving walls, hopping defects or a change of phase. Axes 1, 2 and 3 are x, y and z, which lie along or near each cell's a, b and c. In the polar phase a is the long axis, and c points along the polarisation as counted from the fluorite structure. The tetragonal phase has a cell like the fluorite's, and its fourfold axis is that of its largest shift, which is usually a. d33f is along c, with the plane across it clamped. A mean is a third of the trace. The effective polar frequency is that at which one vibration with all the Born charges' strength would give the ions' part of the permittivity. The shifts are means along axis 3, for a field or a strain along it, and linearity is tested only there. Coordinations are Hoppe's effective ones.", "known_errors": ["Mean errors of r²SCAN+rVV10 against measurements at room temperature, with marks that were set beforehand: monoclinic and polar fluorites' static permittivity, 17% on 4 values (mark 25%); bulk yttria-stabilised zirconia's static permittivity, 21% on 4 values (mark 20%) and 44% on 1 change with doping, which misses; doped tetragonal and cubic films' static permittivity, 41% on 6 values (mark 25%), which misses; yttria-stabilised zirconia's optical permittivity, 9% on 1 value (mark 10%).", "For HfO2 and its alloys alone, the sizes were off by these amounts: static permittivity −31 to +145% (8 values).", "For ZrO2 and its alloys alone, the sizes were off by these amounts: static permittivity −11 to +27% (6 values); optical permittivity +9% (1 value).", "Laboratories differ by up to about half on these permittivities. Stiffnesses, piezoelectric constants, strained films and uncompensated vacancies weren't checked against measurements.", "Against denser k-meshes, in one or two doped cells, the semilocal permittivities, stiffnesses and e33 moved by 0.2% at most, and the shears' e by under 2%, but the one k-point splits tetragonal HfO2's two equal principal values by up to 6%.", "In 16 polar cells VASP, along our DFT code's patterns of shifts, differed on average by 2.9% in the ions' part of ε33, 3.7% in e33 and 0.6% in C33.", "In 3 doped hafnias, the standard deviation between two or three quasi-random arrangements was 0 to 2% in the monoclinic phase's mean static permittivity, 1 to 5% in the polar one's, 18 to 39% in the tetragonal one's and 7 to 43% in e33.", "In 5 doped zirconias, the standard deviation between two or three quasi-random arrangements was 0 to 1% in the monoclinic phase's mean static permittivity, 1 to 10% in the polar one's, 2 to 7% in the tetragonal one's and 3 to 32% in e33."], "doubts": ["Some of these results are doubtful; see the notes after them."], "phases": {"polar orthorhombic (Pca2₁)": {"mean_static_permittivity": {"r²SCAN+rVV10": 23.2, "r²SCAN": 23.9, "PBEsol": 24.5, "LDA": 23.1, "HSE06": 23.1}, "static_permittivity_11_22_33": {"r²SCAN+rVV10": [20.1, 24.3, 25.1], "r²SCAN": [20.6, 25.3, 25.8], "PBEsol": [21.3, 26.2, 25.9], "LDA": [20.1, 24.7, 24.5], "HSE06": [19.9, 24.3, 25.0]}, "mean_optical_permittivity": {"r²SCAN+rVV10": 4.84, "r²SCAN": 4.82, "PBEsol": 5.26, "LDA": 5.27, "HSE06": 4.5}, "e33_C_per_m2": {"r²SCAN+rVV10": -1.55, "r²SCAN": -1.37, "PBEsol": -1.43, "LDA": -1.64, "HSE06": -1.3}, "e31_C_per_m2": {"r²SCAN+rVV10": -1.41, "r²SCAN": -1.64, "PBEsol": -1.32, "LDA": -0.99, "HSE06": -1.7}, "e32_C_per_m2": {"r²SCAN+rVV10": -1.68, "r²SCAN": -1.64, "PBEsol": -1.56, "LDA": -1.54, "HSE06": -1.55}, "e15_C_per_m2": {"r²SCAN+rVV10": -0.21, "r²SCAN": -0.27, "PBEsol": -0.21, "LDA": -0.12, "HSE06": -0.29}, "e24_C_per_m2": {"r²SCAN+rVV10": 0.65, "r²SCAN": 0.64, "PBEsol": 0.69, "LDA": 0.72, "HSE06": 0.56}, "d33_pm_per_V": {"r²SCAN+rVV10": -2.8, "r²SCAN": -2.0, "PBEsol": -2.5, "LDA": -3.4, "HSE06": -1.7}, "d31_pm_per_V": {"r²SCAN+rVV10": -1.8, "r²SCAN": -3.1, "PBEsol": -1.8, "LDA": -0.2, "HSE06": -3.6}, "d32_pm_per_V": {"r²SCAN+rVV10": -2.9, "r²SCAN": -2.6, "PBEsol": -2.8, "LDA": -2.8, "HSE06": -2.2}, "d15_pm_per_V": {"r²SCAN+rVV10": -2.5, "r²SCAN": -3.5, "PBEsol": -2.7, "LDA": -1.4, "HSE06": -4.0}, "d24_pm_per_V": {"r²SCAN+rVV10": 7.5, "r²SCAN": 7.6, "PBEsol": 8.6, "LDA": 8.5, "HSE06": 6.4}, "d33f_pm_per_V": {"r²SCAN+rVV10": -4.29, "r²SCAN": -3.72, "PBEsol": -4.05, "LDA": -4.5, "HSE06": -3.4}, "C11_C22_C33_GPa": {"r²SCAN+rVV10": [369, 377, 370], "r²SCAN": [348, 377, 375], "PBEsol": [356, 365, 359], "LDA": [391, 383, 370], "HSE06": [342, 388, 386]}, "C23_C13_C12_GPa": {"r²SCAN+rVV10": [124, 114, 146], "r²SCAN": [124, 106, 136], "PBEsol": [123, 114, 144], "LDA": [131, 131, 163], "HSE06": [126, 103, 134]}, "C44_C55_C66_GPa": {"r²SCAN+rVV10": [87, 82, 117], "r²SCAN": [85, 76, 112], "PBEsol": [81, 76, 111], "LDA": [85, 84, 120], "HSE06": [88, 74, 112]}, "Hill_bulk_and_shear_moduli_GPa": {"r²SCAN+rVV10": [209, 104], "r²SCAN": [203, 101], "PBEsol": [204, 98], "LDA": [221, 104], "HSE06": [204, 103]}, "gap_eV": {"r²SCAN+rVV10": 3.77, "r²SCAN": 3.84, "PBEsol": 3.37, "LDA": 3.33, "HSE06": 4.94}, "lattice_constants_A": {"r²SCAN+rVV10": [5.271, 5.059, 5.096], "r²SCAN": [5.286, 5.072, 5.111], "PBEsol": [5.261, 5.054, 5.089], "LDA": [5.215, 5.016, 5.046], "HSE06": [5.277, 5.067, 5.106]}, "what_explains_them_in_r²SCAN+rVV10": {"volume_per_cation_site_A3": 33.97, "density_g_per_cm3": 8.184, "by_element": {"Eu": {"coordination": 6.4, "bond_A": 2.307, "bader_charge_e": 2.2, "mean_born_charge_e": 4.07, "shift_against_O_pm_per_MV_per_cm": 1.11, "shift_against_O_pm_per_percent_of_strain": -2.14}, "Hf": {"coordination": 6.7, "bond_A": 2.132, "bader_charge_e": 2.73, "mean_born_charge_e": 5.22, "shift_against_O_pm_per_MV_per_cm": 0.82, "shift_against_O_pm_per_percent_of_strain": -1.11}, "Zr": {"coordination": 6.6, "bond_A": 2.141, "bader_charge_e": 2.68, "mean_born_charge_e": 5.29, "shift_against_O_pm_per_MV_per_cm": 0.86, "shift_against_O_pm_per_percent_of_strain": -1.08}, "O": {"coordination": 3.4, "bond_A": 2.141, "bader_charge_e": -1.36, "mean_born_charge_e": -2.63}}, "largest_shear_stress_that_the_held_shape_leaves_GPa": 0.6, "anions'_mean_polar_shift_A": 0.275, "vacancies'_and_guest_anions'_sites": [{"what": "anion vacancy", "bonded_sites": ["Eu", "Hf", "Zr"], "nearest_dopant_A": 2.0}], "effective_polar_frequency_per_cm": 301, "ions'_part_of_the_permittivity_33": {"linear": 20.3, "between fields of ±1 MV/cm": 20.3}, "with_the_ions_clamped": {"e33_C_per_m2": 0.6, "C33_GPa": 426}, "ions'_part_of_e33_C_per_m2": {"linear": -2.15, "between strains of ±0.5%": -2.15}}}, "tetragonal (P4₂/nmc)": {"mean_static_permittivity": {"r²SCAN+rVV10": 41.9, "r²SCAN": 40.5, "PBEsol": 45.2, "LDA": 59.0, "HSE06": 37.0}, "static_permittivity's_principal_values": {"r²SCAN+rVV10": [21.3, 43.9, 60.4], "r²SCAN": [21.4, 45.9, 54.1], "PBEsol": [23.1, 46.5, 66.0], "LDA": [26.2, 56.3, 94.5], "HSE06": [21.4, 41.6, 48.1]}, "mean_optical_permittivity": {"r²SCAN+rVV10": 4.87, "r²SCAN": 4.84, "PBEsol": 5.31, "LDA": 5.34, "HSE06": 4.53}, "Hill_bulk_and_shear_moduli_GPa": {"r²SCAN+rVV10": [164, 58]}, "gap_eV": {"r²SCAN+rVV10": 4.62, "r²SCAN": 4.58, "PBEsol": 4.11, "LDA": 4.06, "HSE06": 5.76}, "lattice_constants_A": {"r²SCAN+rVV10": [5.179, 5.098, 5.104], "r²SCAN": [5.203, 5.117, 5.115], "PBEsol": [5.165, 5.09, 5.097], "LDA": [5.097, 5.045, 5.058], "HSE06": [5.19, 5.11, 5.106]}, "share_of_Hf_and_Zr_with_eight_bonds_of_those_that_vacancies_allow": {"r²SCAN+rVV10": 0.8, "r²SCAN": 0.5, "PBEsol": 0.84, "LDA": 0.95, "HSE06": 0.5}, "what_explains_them_in_r²SCAN+rVV10": {"volume_per_cation_site_A3": 33.69, "density_g_per_cm3": 8.252, "by_element": {"Eu": {"coordination": 7.8, "bond_A": 2.362, "bader_charge_e": 2.23, "mean_born_charge_e": 4.05, "shift_against_O_pm_per_MV_per_cm": 1.38}, "Hf": {"coordination": 6.5, "bond_A": 2.132, "bader_charge_e": 2.73, "mean_born_charge_e": 5.26, "shift_against_O_pm_per_MV_per_cm": 1.62}, "Zr": {"coordination": 6.7, "bond_A": 2.152, "bader_charge_e": 2.69, "mean_born_charge_e": 5.37, "shift_against_O_pm_per_MV_per_cm": 1.64}, "O": {"coordination": 3.4, "bond_A": 2.152, "bader_charge_e": -1.36, "mean_born_charge_e": -2.66}}, "largest_shear_stress_that_the_held_shape_leaves_GPa": 1.2, "anions'_mean_tetragonal_shift_along_a_b_c_A": [0.23, 0.01, 0.07], "vacancies'_and_guest_anions'_sites": [{"what": "anion vacancy", "bonded_sites": ["Hf", "Zr", "Zr", "Zr"], "nearest_dopant_A": 4.3}], "effective_polar_frequency_per_cm": 213, "ions'_part_of_the_permittivity_33": {"linear": 39.2, "between fields of ±1 MV/cm": 39.6}}}, "monoclinic (P2₁/c)": {"mean_static_permittivity": {"r²SCAN+rVV10": 18.4, "r²SCAN": 18.8, "PBEsol": 19.3, "LDA": 18.3, "HSE06": 18.1}, "static_permittivity's_principal_values": {"r²SCAN+rVV10": [15.3, 19.2, 20.6], "r²SCAN": [15.7, 19.6, 21.1], "PBEsol": [16.0, 20.1, 21.7], "LDA": [15.2, 19.0, 20.6], "HSE06": [15.4, 18.7, 20.2]}, "mean_optical_permittivity": {"r²SCAN+rVV10": 4.68, "r²SCAN": 4.64, "PBEsol": 5.06, "LDA": 5.07, "HSE06": 4.33}, "Hill_bulk_and_shear_moduli_GPa": {"r²SCAN+rVV10": [174, 92]}, "gap_eV": {"r²SCAN+rVV10": 3.98, "r²SCAN": 4.01, "PBEsol": 3.53, "LDA": 3.5, "HSE06": 5.13}, "lattice_constants_A": {"r²SCAN+rVV10": [5.297, 5.138, 5.228], "r²SCAN": [5.334, 5.163, 5.226], "PBEsol": [5.305, 5.142, 5.214], "LDA": [5.248, 5.095, 5.181], "HSE06": [5.336, 5.169, 5.209]}, "what_explains_them_in_r²SCAN+rVV10": {"angles_deg": [90.0, 90.0, 99.0], "volume_per_cation_site_A3": 35.14, "density_g_per_cm3": 7.912, "by_element": {"Eu": {"coordination": 6.8, "bond_A": 2.306, "bader_charge_e": 2.21, "mean_born_charge_e": 4.0, "shift_against_O_pm_per_MV_per_cm": 0.54}, "Hf": {"coordination": 6.6, "bond_A": 2.127, "bader_charge_e": 2.72, "mean_born_charge_e": 5.18, "shift_against_O_pm_per_MV_per_cm": 0.54}, "Zr": {"coordination": 6.6, "bond_A": 2.136, "bader_charge_e": 2.67, "mean_born_charge_e": 5.2, "shift_against_O_pm_per_MV_per_cm": 0.54}, "O": {"coordination": 3.4, "bond_A": 2.138, "bader_charge_e": -1.35, "mean_born_charge_e": -2.6}}, "largest_shear_stress_that_the_held_shape_leaves_GPa": 0.5, "vacancies'_and_guest_anions'_sites": [{"what": "anion vacancy", "bonded_sites": ["Hf", "Zr", "Zr"], "nearest_dopant_A": 4.2}], "effective_polar_frequency_per_cm": 342, "ions'_part_of_the_permittivity_33": {"linear": 14.4, "between fields of ±1 MV/cm": 14.4}}}}, "changes": {"from": "Hf0.5Zr0.5O2, stress-free", "the polar phase's mean static permittivity": {"r²SCAN+rVV10": 0.3, "r²SCAN": 0.3, "PBEsol": 0.3, "LDA": 0.4, "HSE06": 0.4, "methods_agree_on_the_sign": "yes"}, "the polar phase's e33, in C/m²": {"r²SCAN+rVV10": -0.03, "r²SCAN": 0.0, "PBEsol": 0.01, "LDA": -0.03, "HSE06": 0.05, "methods_agree_on_the_sign": "no"}, "the polar phase's d33 with its plane clamped, in pm/V": {"r²SCAN+rVV10": -0.41, "r²SCAN": -0.24, "PBEsol": -0.23, "LDA": -0.34, "HSE06": -0.08, "methods_agree_on_the_sign": "yes"}, "the tetragonal phase's mean static permittivity": {"r²SCAN+rVV10": -18.3, "r²SCAN": -36.8, "PBEsol": -18.2, "LDA": 12.8, "HSE06": -25.9, "methods_agree_on_the_sign": "no"}, "the monoclinic phase's mean static permittivity": {"r²SCAN+rVV10": -0.1, "r²SCAN": 0.0, "PBEsol": -0.1, "LDA": -0.2, "HSE06": 0.0, "methods_agree_on_the_sign": "too close to tell"}}, "r²SCAN+rVV10_structure_of_the_polar_phase": {"cell_A": [[10.542, 0.0, 0.0], [0.0, 10.118, 0.0], [0.0, 0.0, 10.192]], "fractional_positions": {"Eu": "0.9900 0.9962 0.9967; 0.7610 0.4936 0.7453", "Hf": "0.9846 0.9902 0.5009; 0.0195 0.7581 0.2495; 0.9844 0.4902 0.4967; 0.0144 0.2591 0.7492; 0.7359 0.7598 0.4962; 0.7340 0.2558 0.4986; 0.4981 0.7630 0.7406; 0.5146 0.7584 0.2483; 0.4858 0.4896 0.0041; 0.4867 0.4877 0.5040; 0.5152 0.2549 0.7515; 0.2667 0.9910 0.2485; 0.2361 0.7559 0.9995; 0.2331 0.7580 0.4971; 0.2336 0.2621 0.0039", "Zr": "0.0183 0.7544 0.7472; 0.9866 0.4902 0.0001; 0.0174 0.2605 0.2517; 0.7646 0.9872 0.7451; 0.7674 0.9945 0.2557; 0.7396 0.7674 0.0180; 0.7659 0.4915 0.2505; 0.7343 0.2581 0.0020; 0.4840 0.9920 0.9975; 0.4835 0.9934 0.4974; 0.5152 0.2587 0.2507; 0.2596 0.9924 0.7503; 0.2675 0.4875 0.7502; 0.2684 0.4924 0.2528; 0.2338 0.2565 0.5001", "O": "0.8558 0.8439 0.8696; 0.8837 0.8512 0.6225; 0.8695 0.8548 0.3772; 0.8789 0.8493 0.1338; 0.9406 0.5909 0.8208; 0.8250 0.5939 0.5517; 0.9380 0.5872 0.3111; 0.8111 0.5861 0.0550; 0.8730 0.3428 0.8777; 0.8845 0.3524 0.6209; 0.8652 0.3560 0.3757; 0.8841 0.3602 0.1277; 0.9287 0.0865 0.7961; 0.8120 0.0827 0.5598; 0.9360 0.0902 0.3216; 0.8090 0.0948 0.0804; 0.6135 0.8587 0.8736; 0.6285 0.8877 0.6242; 0.6147 0.8905 0.3756; 0.6316 0.9000 0.1278; 0.5853 0.6441 0.5955; 0.6855 0.6634 0.3175; 0.5714 0.6569 0.0732; 0.6107 0.3860 0.8791; 0.6269 0.3794 0.6197; 0.6180 0.3962 0.3752; 0.6330 0.3937 0.1266; 0.6766 0.1471 0.8270; 0.5675 0.1525 0.5742; 0.6805 0.1602 0.3237; 0.5613 0.1601 0.0713; 0.3626 0.8553 0.8714; 0.3788 0.8563 0.6189; 0.3646 0.8545 0.3706; 0.3875 0.8554 0.1211; 0.4524 0.5905 0.8258; 0.3279 0.5962 0.5759; 0.4377 0.5931 0.3279; 0.3222 0.5919 0.0732; 0.3665 0.3554 0.8756; 0.3846 0.3540 0.6259; 0.3691 0.3576 0.3778; 0.3830 0.3555 0.1263; 0.4315 0.0857 0.8173; 0.3158 0.0904 0.5708; 0.4332 0.0896 0.3197; 0.3158 0.0884 0.0684; 0.1219 0.8816 0.8670; 0.1333 0.8932 0.6198; 0.1164 0.8945 0.3744; 0.1429 0.8856 0.1291; 0.1919 0.6531 0.8218; 0.0737 0.6549 0.5685; 0.1849 0.6592 0.3219; 0.0666 0.6617 0.0684; 0.1189 0.3915 0.8759; 0.1343 0.3933 0.6264; 0.1184 0.3947 0.3762; 0.1373 0.4031 0.1266; 0.1765 0.1545 0.8290; 0.0668 0.1590 0.5694; 0.1863 0.1590 0.3208; 0.0721 0.1757 0.0783"}}, "notes_on_the_results": {"doubts": ["In r²SCAN and HSE06 the tetragonal cell has distorted with the cell's own period, and only 50% of the Hf and Zr that could have eight bonds keep them. That can halve its permittivity. The other methods are in a less distorted form."]}, "run_times": ["one phase's search with PET-MAD, and its r²SCAN+rVV10 relaxations in our DFT code, 6 runs (95 atoms): 663 to 3,020 s each on 8 vCPUs (AMD EPYC, Intel Xeon).", "r²SCAN+rVV10 relaxations and responses to fields and strains, for 3 phases, in our DFT code (95 atoms): 4,116 s on 16 vCPUs (Intel Xeon).", "the phases relaxed again in r²SCAN, in our DFT code, with steps from PET-MAD (95 atoms): 1,013 s on 8 vCPUs (Intel Xeon).", "r²SCAN relaxations and responses to fields and strains, for 3 phases, in our DFT code (95 atoms): 2,292 s on 16 vCPUs (AMD EPYC).", "the phases relaxed again in PBEsol, in our DFT code, with steps from PET-MAD (95 atoms): 180 s on 8 vCPUs (AMD EPYC).", "PBEsol relaxations and responses to fields and strains, for 3 phases, in our DFT code (95 atoms): 1,827 s on 16 vCPUs (Intel Xeon).", "the phases relaxed again in LDA, in our DFT code, with steps from PET-MAD (95 atoms): 271 s on 8 vCPUs (Intel Xeon).", "LDA relaxations and responses to fields and strains, for 3 phases, in our DFT code (95 atoms): 2,276 s on 16 vCPUs (Intel Xeon).", "HSE06 relaxations and responses to fields and strains, for 3 phases, in our DFT code (95 atoms): 468 s on one H100."]}